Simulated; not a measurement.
{"step": "MoO2Cl2* → MoO2Cl* + Cl*", "covered_by": "Mo*, 24 in the cell, or 17.7 a nm²", "face": "Mo₃Si(110)", "about": "Part of a network of reactions for the thermal atomic layer deposition of Mo3Si on itself. The slab was cut from the crystal at rev-vdW-DF2's lattice (a = 4.891 Å), and is 6.7 Å thick, with its lowest 44% of atoms held and Si outermost. In rev-vdW-DF2 it had the lowest surface energy of 15 endings of 5 low-index faces that aren't polar, each in its smallest cell, at chemical potentials midway between those of the film's equilibria with its two neighbouring solids. In rev-vdW-DF2's tests of this slab with Cl, CO and an adatom, a finer k-mesh than the energies' moved an energy of adsorption by up to 0.008 eV (0.5%), a wider cell (where the site was the same) by 0.005 eV (0.3%), and more held layers by 0.05 eV (3.1%), where the percentages are of those energies' mean size.", "method": "Plane-wave PAW DFT in our DFT code. rev-vdW-DF2 made the structures and vibrations, from starts that learned potentials proposed, and r²SCAN+rVV10, optB88-vdW and RPBE are single points on those structures. optB88-vdW is close kin to rev-vdW-DF2, so their agreement shows little. RPBE has no dispersion, so it binds large fragments too weakly, to the slab and to each other. A star marks what is adsorbed. Energies are electronic, with no zero-point energy unless they say so. PET-MAD ran with D3 dispersion. The slab is Mo48Si24, with its lowest 32 atoms held, in a cell of 1.35 nm² by 25 Å, with a dipole correction. Its k-mesh is 2×2 shifted for structures and 3×3 shifted for energies, which are extrapolated from a Gaussian smearing of 0.2 eV. Each energy had a search for lower electronic states. rev-vdW-DF2's also tested for a magnet, and the other methods have spin only where it found one. In a bond or a structure the slab's atoms are marked (s) and the layer's (l), and z is from the slab's highest atom under the layer alone. Atoms count as bonded within 1.22 times the sum of their covalent radii plus 0.1 Å, and hollows of different stacking aren't told apart. Wavenumbers are with the slab held still, so by the reduced mass the stretch of a bond to one of its atoms is too low, by up to about half where that atom is much the lighter. The layer is held still too, so the stretch of a heavy atom's bond to one of its light atoms can be several times too low. The layer serves as the surface. Its atoms stay near their places in the lowest arrangement found in which all touch the slab, and none of the slab's moves by over about 1.8 Å. Each energy is taken against that layer alone. Whatever the equation names is added to the whole layer. Whether such a layer would form, or last at a process's temperature, isn't tested here. Each reactant and product is at its lowest found, in a cell of its own with the whole layer.", "the_layer_alone_in_rev-vdW-DF2": {"copies_by_their_bonds": {"Mo to 3 Mo and 3 Si": 8, "Mo to 2 Mo and 2 Si": 8, "Mo to 1 Si": 8}, "contacts_of_bonding_length_between_copies": {"Mo–Mo": 80}}, "search": "The learned potential PET-MAD began 18 scans and 40 guesses with the bonds half made, and refined the lowest. Another search began from a low pose of MoO2Cl2* that DFT had relaxed. DFT tried only the lowest few paths, and a lower one may exist. Moves between sites are taken to be faster than the step.", "known_errors": ["Against 15 barriers of small molecules on Ru, Rh, Ir and NiAl, derived from measurements (three are those of functionals that match molecular beams, one of them RPBE), the mean absolute error was 0.41 eV (46% of the mean size) in rev-vdW-DF2, 0.50 (55%) in r²SCAN+rVV10, 0.35 (39%) in optB88-vdW and 0.16 (18%) in RPBE. On average rev-vdW-DF2 put the 7 from the gas 0.56 eV (77%) too low, the 5 splittings on the surface 0.29 eV (31%) too low and the 3 recombinations 0.28 eV (22%) too high. In rev-vdW-DF2, 29 differences between them of over 0.2 eV (0.87 on average) were 58% off, and 86% had the right sign. So rev-vdW-DF2 missed our pass mark (0.2 eV and 25%, with differences under 50% off and 85% right in sign). RPBE met it. Trends between faces are barely tested. No measured case had a halogen, a precursor or a large ligand, or was on Mo or a silicide.", "In all 26 whole reactions that were checked against tabulated enthalpies (of metal halides, carbonyls and RuO₄), all four methods put the way from the gaseous precursor to the film too far uphill, by a mean 1.6 to 1.9 eV a molecule (47% to 57% of the mean size). Their spread doesn't show this error, and how it's shared among the steps is unknown.", "That check is of clean faces. Among spectators only two values were checked, water's binding among O on Ru and CO's barrier to burning among O on Rh (with 0.44 of a layer, against the measured 0.5), and the mean absolute error was 0.18 eV (20% of the mean size) in rev-vdW-DF2, 0.33 (37%) in r²SCAN+rVV10, 0.18 (21%) in optB88-vdW and 0.27 (30%) in RPBE. These are too few for a pass.", "A lower arrangement may exist. A fragment that is no step's reactant has seldom had such a start.", "Of 161 random states and tops on covered faces, a search twice as long from another seed found one lower by over 0.1 eV for 29 (18%), by 1.12 eV at most, and only a higher one for 25. It found one for 1 of the 2 that had none.", "In 14 random cases with no spin in the narrower cells, VASP's r²SCAN+rVV10 gave the saddles' heights over their two ends within 0.008 eV of this program's on average (1.0% of their mean size), and 0.04 eV at worst."], "outcome": "The top is a saddle that was converged on DFT's forces, with a negative curvature along its mode. DFT relaxations from its two sides gave the structures before and after it. Those could stop at 0.05 eV/Å, so either may be a shelf and no true minimum.", "top_above_the_reactants_eV": {"covered": {"rev-vdW-DF2": 0.06, "r²SCAN+rVV10": 0.06, "optB88-vdW": 0.04, "RPBE": 0.01, "range": "0.05 eV, of values near zero (0.02 eV without RPBE)"}}, "top_above_the_free_molecule_eV": {"covered": {"rev-vdW-DF2": -7.31, "r²SCAN+rVV10": -8.05, "optB88-vdW": -7.27, "RPBE": -5.58, "range": "2.47 eV, 35% of their mean size (0.78 eV without RPBE)", "signs": "agree"}, "clean": {"rev-vdW-DF2": -2.67, "r²SCAN+rVV10": -2.89, "optB88-vdW": -2.64, "RPBE": -0.98}}, "rise_of_the_top_from_the_clean_face_eV": {"rev-vdW-DF2": -4.64, "r²SCAN+rVV10": -5.16, "optB88-vdW": -4.64, "RPBE": -4.6, "range": "0.56 eV, 12% of their mean size (0.52 eV without RPBE)", "signs": "agree"}, "rates": {"about": "By transition-state theory, at kT/h over the highest in free energy of the top and the two sides, with no tunnelling, diffusion or count of equivalent paths. Where two fragments meet, a constant is per site, and is to be multiplied by both coverages. The adsorbate's atoms vibrate harmonically on a rigid slab, with imaginary modes and those under 50 cm⁻¹ raised to that, which understates the entropy of what is loosely bound. They leave out the layer's own vibrations and the entropy of its arrangements. The products apart have no energy here, so no rise to them is counted.", "°C": [200, 300, 400], "forward": {"rev-vdW-DF2_zero_point_change_to_the_top_eV": -0.01, "rev-vdW-DF2_prefactor_over_the_top_at_300_°C_per_s": "3.3e+12", "log10_rate_constant_per_s": {"rev-vdW-DF2": [12.0, 12.1, 12.2], "r²SCAN+rVV10": [12.0, 12.1, 12.2], "optB88-vdW": [12.2, 12.2, 12.3], "RPBE": [12.6, 12.6, 12.6], "range": [0.6, 0.5, 0.4], "range_without_RPBE": [0.2, 0.1, 0.1]}}, "from_the_gas": {"about": "Of an ideal gas that is trapped at every collision, and then either leaves or takes this step, on 15 sites a nm².", "collisions_per_site_and_s_at_10_Pa": [5700.0, 5200.0, 4800.0], "log10_chance_per_collision": {"rev-vdW-DF2": [0.0, 0.0, 0.0], "r²SCAN+rVV10": [0.0, 0.0, 0.0], "optB88-vdW": [0.0, 0.0, 0.0], "RPBE": [0.0, 0.0, 0.0], "range": [0.0, 0.0, 0.0], "range_without_RPBE": [0.0, 0.0, 0.0]}}}, "in_rev-vdW-DF2": {"apart": {"MoO2Cl2*": "Mo to 6 Mo; Cl to 1 Mo (×2); O to 3 Mo; O to 1 Mo", "Cl*": "Cl to 2 Mo"}, "along_the_path": {"before": {"eV_against_the_top_on_the_structures_mesh": -0.07, "parting_Mo1–Cl3_Å": 2.6, "bonded": "Mo to 6 Mo; Cl to 1 Mo (×2); O to 3 Mo; O to 1 Mo"}, "top": {"eV_against_the_top_on_the_structures_mesh": 0.0, "parting_Mo1–Cl3_Å": 3.08, "bonded": "Mo to 6 Mo; Cl to 1 Mo (×2); O to 3 Mo; O to 1 Mo"}, "after": {"eV_against_the_top_on_the_structures_mesh": -1.15, "parting_Mo1–Cl3_Å": 4.51, "bonded": "Mo to 6 Mo; Cl to 1 Mo; Cl to 2 Mo; O to 3 Mo; O to 2 Mo"}}, "at_the_top": {"bonds_to_the_slab_Å": {"Mo1–Mo(l)": [2.66, 2.69, 2.81, 2.85, 2.86, 2.94], "Cl2–Mo(l)": [2.4], "Cl3–Mo(l)": [2.32], "O4–Mo(l)": [2.1, 2.13, 2.15], "O5–Mo(l)": [1.87]}, "own_bonds_Å": {"Mo1–Cl2": 2.57, "Mo1–O4": 2.14, "Mo1–O5": 1.97}, "bader_charge_e": -2.26, "bader_charges_e": {"Mo1": 0.96, "Cl2": -0.56, "Cl3": -0.56, "O4": -1.12, "O5": -0.98}, "work_function_eV": {"the_layer_alone": 4.19, "with_it": 4.85}, "wavenumbers_cm-1": "64i 76 86 103 153 167 195 232 279 299 318 371 409 473 613", "structure_Å": "Mo1 0.00 0.00 3.54; Cl2 -1.75 1.25 4.95; Cl3 1.96 -1.92 4.94; O4 1.28 1.69 3.32; O5 -1.01 -1.55 4.22; Mo(l) 2.07 0.65 1.67; Mo(l) 0.02 2.13 1.64; Mo(l) 1.88 -1.87 2.62; Mo(l) -0.48 -0.75 1.03; Mo(l) -2.28 1.09 2.62; Mo(l) -1.55 -2.31 2.61; Mo(l) 2.23 3.44 2.54"}}, "doubts": ["Some of these results are doubtful; see the notes after them."], "notes_on_the_results": {"doubts": ["In rev-vdW-DF2 1 of 5 starts of MoO2Cl2* didn't stay as they were. The lowest of those became MoO2Cl* + Cl*, 1.36 eV below the given state, which may be short-lived.", "On PET-MAD 80 of 112 starts of MoO2Cl2* broke up, so it may split as it lands. Its state is only the lowest that stayed whole."]}, "run_times": ["a search for a fragment's layers with the learned potential PET-MAD (100 atoms): 3,486 s on 16 vCPUs (AMD EPYC).", "anneals by molecular dynamics, and relaxations with a learned potential, and not DFT (96 atoms): 92 s on one shared H100.", "relaxations with a learned potential, and not DFT (96 atoms): 1 s on one shared H100.", "rev-vdW-DF2 relaxation of a slab in our DFT code, 5 runs (96 atoms): 132 to 279 s each on 16 vCPUs (AMD EPYC, Intel Xeon).", "rev-vdW-DF2 single point on a slab in our DFT code, with a search for lower electronic states, 4 runs (96 to 101 atoms): 31 to 843 s each on 16 vCPUs (AMD EPYC, Intel Xeon).", "a search for a fragment's poses with the learned potential PET-MAD (101 atoms): 1,690 s on 16 vCPUs (AMD EPYC).", "a search for a step's saddles with the learned potential PET-MAD, 2 runs (101 atoms): 1,012 to 2,679 s each on 16 vCPUs (Intel Xeon).", "rev-vdW-DF2 search for a saddle and its ends in our DFT code, with the learned potential PET-MAD choosing the steps, 2 runs (101 atoms): 1,209 to 6,242 s each on 16 vCPUs (AMD EPYC, Intel Xeon).", "r²SCAN+rVV10 single point on a slab in our DFT code, with a search for lower electronic states, 2 runs (96 to 101 atoms): 244 to 1,044 s each on 16 vCPUs (AMD EPYC, Intel Xeon).", "optB88-vdW single point on a slab in our DFT code, with a search for lower electronic states, 2 runs (96 to 101 atoms): 109 to 159 s each on 16 vCPUs (Intel Xeon).", "RPBE single point on a slab in our DFT code, with a search for lower electronic states, 2 runs (96 to 101 atoms): 86 to 129 s each on 16 vCPUs (Intel Xeon).", "rev-vdW-DF2 force constants of an adsorbate by finite differences in our DFT code (101 atoms): 890 s on 16 vCPUs (Intel Xeon)."]}